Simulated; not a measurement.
{"formula": "SrMgPt2In", "space_group": "I-4m2", "property": "optical response and colour of a metal", "method": {"name": "r²SCAN", "program": "dft", "known_error": "In our tests on 21 metals, its reflectance near 633 nm missed the measured one by 4 percentage points in the median, but by 19 to 28 in copper, TiN and AuAl₂, and in an earlier test by 38 in VN."}, "notes": ["The spectrum is that of independent particles, without local fields or spin–orbit coupling. The free electrons' damping isn't calculated, but taken as 0.1 eV. The transitions between bands are smeared by 0.1 eV, and their lifetimes, which would smooth peaks and dips, are left out.", "A reflectance is a flat surface's at normal incidence, and the colour is that of its mirror reflection in daylight. They and ε are means over polarisations. The film is free-standing and has that mean ε, and the sunlight is AM1.5G. The sphere is far smaller than the wavelength, and a value for a range is a mean over photon energy.", "The lowest plasmon is taken as the first energy at which ε₁ rises through zero with an ε₂ under 2, or under 5 if that zero is sharp. The strongest peak of energy loss can lie far higher."], "values": {"unscreened_plasma_energy_of_free_electrons_eV": 5.25, "least_unscreened_plasma_energy_over_polarisations_eV": 4.98, "polarisation_of_plasmon_and_onset": "along c", "lowest_plasmon_eV": 6.65, "interband_onset_eV": null, "reflectance_percent": {"450 nm": 47, "550 nm": 48, "633 nm": 54, "650 nm": 54}, "permittivity_at_633_nm": {"ε1": -2.9, "ε2": 11}, "interband_ε2": {"0.5 eV": 44, "0.75 eV": 27, "1 eV": 29, "1.25 eV": 19, "1.5 eV": 12, "2 eV": 11, "3 eV": 9.8, "5 eV": 3.9}, "plasmonic_quality_−ε1/ε2_at_633_nm": 0.27, "colour_CIELAB": {"L*": 76, "a*": 5, "b*": 3, "C*": 6}, "sunlight_absorbed_by_an_opaque_piece_percent": 39, "daylight_through_a_10_nm_film_percent": 39, "width_of_hyperbolic_range_eV": 0.0, "absorption_of_a_small_sphere_in_water_um2_per_um3": {"400 to 700 nm": 23, "700 to 1350 nm": 7.8}, "mean_interband_ε2_from_800_to_2500_nm": 25}, "structure": {"cell": {"a": 4.321, "c": 11.927}, "sites": [["Sr", "2a", 0, 0, 0], ["Mg", "2c", 0, 0.5, 0.25], ["Pt", "4e", 0, 0, 0.3896], ["In", "2d", 0, 0.5, 0.75]], "relaxed_in": "r²SCAN", "starting_structure": "a calculated one from the Alexandria database"}, "ground_state": {"method": "r²SCAN", "program": "dft", "energy_above_hull_meV_per_atom": 34, "magnetic_order": "none"}, "notes_on_the_results": {"notes": ["The free electrons' plasma energy is 5.25 eV (5.0 across c and 5.8 along c). The plasmon is given for light polarised along c, where the crystal conducts best. With the transitions between bands, the lowest plasmon lies at 6.65 eV, where that polarisation's ε₁ rises through zero and ε₂, with the free electrons' part, is 1.7. By axis, the lowest plasmons are: none under 8 eV (a zero at 1.79 eV is too damped) across c and 6.65 eV along c.", "For light polarised along c, the ε₂ of the transitions between bands is already over 1 at 0.3 eV, the lowest energy that is looked at, so no onset is given. A clear window, in which it stays under 1 just above the plasmon, is looked for only where the plasmon lies under 5 eV.", "At 633 nm, by axis, ε is 1.3 + 12i across c and −11 + 7.5i along c. Depending on the polarisation, it reflects 44% across c and 75% along c, a contrast of 31 points.", "Between 0.5 and 5 eV, a small sphere of it in water absorbs with its most prominent peak at 4.74 eV, where its cross-section for each volume is 120 μm² per μm³ and ε is −3.1 + 3.0i for the polarisation that absorbs most. The sphere's plasmon needs ε₁ near −3.5 and a small ε₂.", "From 2.32 eV to 2.63 eV, ε₁ is negative for one polarisation and positive for another, and that is the widest of several such stretches. But to count as hyperbolic it has to be larger in size than ε₂ in both, and no such range is 0.05 eV wide. Within that stretch it comes nearest at 2.48 eV, where ε is 1.0 + 11i across c and −3.8 + 10i along c."]}, "run_times": {"this_property": ["r²SCAN single point with independent-particle optics (5 atoms, 576 k-points, 84 bands, k·p interpolation between the k-points): 52 s on 4 vCPUs (AMD EPYC)."]}}